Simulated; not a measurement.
{"formula": "Gd4Hf3O12", "space_group": "P-1", "property": "dielectric response", "method": {"name": "r²SCAN finite displacements for the vibrations and the Born charges, by forces and Berry phases, and HSE06 perturbation theory for the electronic permittivity, at 0 K, in its magnetic order", "program": "dft", "known_error": "In our tests of this method on magnetic insulators in which HSE06 gave a value, most of them with a U, the electronic permittivity was typically 5% from the measured one (12 crystals, whose mean errors reached 10%), and the static one typically 7% (15, many measured at room temperature, whose mean errors reached 21%)."}, "notes": ["The indices and the reflectance, at normal incidence, hold well below the gap and above the vibrations, and the polarisability is by Clausius and Mossotti's relation. A single permittivity is a mean over directions, and the single index and the reflectance follow from the mean electronic permittivity. The principal indices are listed lowest first, and the birefringence is their spread.", "Tensors have x along a and y in the plane of a and b, and a Born tensor is that of the atom at its site's listed position, with a row for each direction of the field. An element's sites are numbered in the structure's order.", "The listed frequencies are harmonic, at Γ and transverse, with each degenerate set given once. Stability away from Γ wasn't calculated.", "The values leave out spin–orbit coupling.", "The remaining notes are on the crystal's structure and ground state.", "The gap in r²SCAN is typically 20 to 30% too narrow, by our tests.", "r²SCAN can choose the wrong magnetic order, or give one to a crystal that really has none."], "caution": "Some of these results are doubtful; see the notes after them.", "structure": {"cell": {"a": 6.347, "b": 6.406, "c": 6.63, "alpha": 99.9, "beta": 97.92, "gamma": 99.96}, "sites": [["Gd", "2i", 0.3004, 0.1344, 0.6094], ["Gd", "2i", 0.3839, 0.6995, 0.8676], ["Hf", "1a", 0, 0, 0], ["Hf", "2i", 0.1527, 0.6004, 0.3341], ["O", "2i", 0.0113, 0.6812, 0.8725], ["O", "2i", 0.0797, 0.9045, 0.2949], ["O", "2i", 0.1668, 0.4303, 0.5739], ["O", "2i", 0.3116, 0.0638, 0.9412], ["O", "2i", 0.4056, 0.8079, 0.5623], ["O", "2i", 0.4117, 0.584, 0.1824]], "relaxed_in": "r²SCAN", "starting_structure": "a guess, made by putting other elements into another crystal's structure, and relaxing or resizing it with learned potentials"}, "values": {"static_permittivity": 17.6, "electronic_permittivity": 3.97, "ionic_permittivity": 13.6, "refractive_index": 1.99, "principal_refractive_indices": [1.972, 1.994, 2.01], "birefringence": 0.038, "reflectance_below_the_gap": 0.11, "electronic_polarisability_Å3_per_formula_unit": 30.6, "static_permittivity_tensor": [[16.9, 1.6, -0.5], [1.6, 18.7, -0.8], [-0.5, -0.8, 17.3]], "electronic_permittivity_tensor": [[3.96, 0.03, -0.04], [0.03, 4.03, -0.01], [-0.04, -0.01, 3.92]], "born_charges_e": [{"site": "Gd1", "mean": 3.9, "tensor": [[3.98, -0.07, -0.18], [-0.26, 4.15, 0.16], [-0.11, 0.16, 3.56]]}, {"site": "Gd2", "mean": 3.94, "tensor": [[3.83, -0.14, 0.36], [-0.14, 3.74, -0.09], [0.37, -0.11, 4.26]]}, {"site": "Hf1", "mean": 5.42, "tensor": [[5.5, -0.39, -0.63], [-0.38, 5.68, -0.52], [-0.93, -0.02, 5.09]]}, {"site": "Hf2", "mean": 4.93, "tensor": [[4.91, 0.69, -0.16], [0.9, 5.16, 0.24], [-0.11, 0.04, 4.73]]}, {"site": "O1", "mean": -2.62, "tensor": [[-2.29, -0.07, -0.1], [0, -3.29, -1.1], [-0.04, -1.21, -2.29]]}, {"site": "O2", "mean": -2.53, "tensor": [[-2.03, 0.33, -0.32], [0.38, -2.82, 0.44], [-0.28, 0.49, -2.76]]}, {"site": "O3", "mean": -2.55, "tensor": [[-2.49, 0.1, -0.06], [0.16, -2.84, 0.54], [0.08, 0.57, -2.32]]}, {"site": "O4", "mean": -2.61, "tensor": [[-3.2, -0.48, 0.09], [-0.45, -2.25, 0.08], [0.05, -0.02, -2.37]]}, {"site": "O5", "mean": -2.59, "tensor": [[-2.38, -0.23, 0.14], [-0.33, -2.6, -0.13], [0.07, 0.04, -2.8]]}, {"site": "O6", "mean": -2.58, "tensor": [[-3.09, 0.05, 0.55], [-0.08, -2.1, 0.12], [0.43, 0.06, -2.56]]}], "infrared_active_frequencies_cm-1": [94, 114, 118, 128, 141, 160, 177, 185, 207, 219, 259, 274, 311, 327, 332, 341, 363, 379, 390, 417, 421, 487, 509, 526, 564, 571, 668], "permittivity_that_each_adds": [0.25, 0.13, 0.12, 0.26, 0.38, 0.53, 0.08, 0.64, 0.68, 0.57, 0.76, 2.95, 1.58, 1.78, 0.85, 0.13, 0.89, 0.18, 0.15, 0.18, 0.15, 0.04, 0.18, 0.05, 0.02, 0.07, 0.04], "other_optical_frequencies_cm-1": [93, 109, 115, 126, 147, 153, 168, 195, 207, 274, 279, 290, 319, 340, 355, 384, 392, 418, 436, 446, 478, 501, 523, 563, 619, 674, 725], "highest_polar_longitudinal_frequency_cm-1": 710}, "ground_state": {"method": "r²SCAN", "program": "dft", "energy_above_hull_meV_per_atom": 0, "magnetic_order": "antiferromagnetic", "kind_of_order_is_decided_in_this_method": false}, "notes_on_the_results": {"notes": ["Perturbation theory here doesn't take r²SCAN with spin, so the electronic permittivity is HSE06's, on the same structure. The field's k-mesh was a little too coarse. So HSE06's response is corrected by half of the change that PBEsol shows from that mesh to a converged one, since HSE06's electronic permittivity changed by about that share in our tests. Uncorrected, the mean electronic permittivity is 3.95.", "Of the 13.6 that the ions add to the mean permittivity, 2.95 comes from the vibration at 274 cm⁻¹ (kinetic energy 81% O and 15% Hf), 1.78 from that at 327 cm⁻¹ (90% O) and 1.58 from that at 311 cm⁻¹ (91% O). The lowest vibration that adds 0.1 or more is at 94 cm⁻¹ (47% Hf and 47% Gd), and adds 0.25. The polar vibrations' mean frequency, weighted by what each adds and taken over inverse squares, is 230 cm⁻¹.", "The lowest optical vibration's kinetic energy is 48% Hf and 43% Gd, and the highest one's 99% O.", "The structure's symmetry forbids piezoelectricity.", "For comparison, the crystal was relaxed again and calculated wholly in PBEsol. Its volume there is 1.7% smaller. That gives a mean electronic permittivity of 4.70 and a static one of 18.8, with the lowest vibration at 90 cm⁻¹. That relaxation, and any run in PBEsol with phonons or Berry phases, count in this record's times, but not in its values.", "The remaining notes are on the crystal's structure and ground state.", "Learned potentials relaxed some other structures of this formula and put them higher, and DFT didn't calculate them, so one may still be lower.", "The magnetic order is undecided, since the lowest states are too close to rank with confidence."]}, "run_times": {"this_property": ["r²SCAN finite-difference Γ-point phonons with their ground state (38 atoms, 24 k-points, spin-polarised): 94 min on 16 vCPUs (AMD EPYC).", "r²SCAN single point with Berry-phase polarisation, 58 runs (38 atoms, 32 k-points, spin-polarised): 3.6 to 6.0 min each on 16 vCPUs (AMD EPYC), summing to 5.2 h.", "HSE06 single point (38 atoms, 9 k-points, spin-polarised): 8.0 min on 16 vCPUs (AMD EPYC).", "HSE06 DFPT permittivity and Born charges with their ground state (38 atoms, 9 k-points, spin-polarised): 39 min on 32 vCPUs (AMD EPYC).", "PBEsol single point, 3 runs (38 atoms, spin-polarised): from 14 s (24 k-points) to 99 s (96 k-points) on 16 vCPUs (AMD EPYC), summing to 2.6 min.", "PBEsol single point with band energies, 4 runs (38 atoms, 96 k-points, spin-polarised): from 2.3 min (bands at 52 k-points) to 3.7 min (bands at 107 k-points) on 16 vCPUs (AMD EPYC), summing to 12 min.", "PBEsol DFPT permittivity and Born charges with their ground state, 2 runs (38 atoms, spin-polarised): 4.8 min (9 k-points) and 12 min (24 k-points, 32-point k-mesh for the field's response in a reduced basis) on 16 vCPUs (AMD EPYC).", "PBEsol relaxation (38 atoms, 24 k-points, spin-polarised, 6 steps): 2.0 min on 16 vCPUs (AMD EPYC).", "PBEsol DFPT Γ-point phonons, permittivity and Born charges with their ground state (38 atoms, 24 k-points, 32-point k-mesh for the field's response in a reduced basis, spin-polarised): 2.7 h on 16 vCPUs (AMD EPYC).", "Together these used 184 vCPU-hours."]}}